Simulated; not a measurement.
{"formula": "Hg2TeSe", "space_group": "P-4m2", "property": "orbital make-up of the electronic states", "method": {"name": "r²SCAN+rVV10, with Löwdin's projections of the states", "program": "our DFT code", "known_error": "In our tests on 61 crystals, our DFT code and VASP agreed within 0.05 eV on a centre and 1 point on a share nine times in ten, but another choice of orbitals often changes a share by 10 to 60% of itself, and typically moves a centre by 0.1 eV, or by 0.3 for an early metal's d and 0.7 for a metal's p."}, "notes": ["Our DFT code projects the states on free atoms' orbitals, made orthogonal by Löwdin's method, and our own script averages over energy, so counts and shares are approximate.", "A shell's centre is the mean energy of the middle 80% of its filled states, over all its element's atoms, and its marks are the means around their 10% and 90% points. Its count includes its share of the bonds, so a formally empty shell has one too.", "Energies are from the Fermi level, and states are counted down to −17 eV. A shell may have gaps between its marks, so its centre is a mean and needn't be a level. Weight in a distant band can pull a mark far out, and the centre too.", "Densities of states are of both spins, and are converged to about 5%, except beside narrow peaks and in dips. Those at the Fermi level are averaged over about 0.1 eV, so beside a steep edge they take in its tail.", "The rest of the states lies in shells that aren't named, such as most elements' outer s, or in no orbital, as between the atoms. Most metals' empty p shells aren't projected on, so their neighbours' counts and shares take in part of that weight.", "These states are calculated without spin–orbit coupling, which would split Hg 5d, Se 4p and Te 5p."], "caution": "The crystal's structure or ground state is in some doubt; see the notes after the results.", "structure": {"cell": {"a": 4.49, "c": 6.313}, "sites": [["Hg", "2g", 0, 0.5, 0.2657], ["Te", "1a", 0, 0, 0], ["Se", "1c", 0.5, 0.5, 0.5]], "relaxed_in": "r²SCAN+rVV10", "starting_structure": "a calculated one from the Open Quantum Materials Database"}, "values": {"filled_shells": {"Hg 5d": {"electrons_per_atom": 10.0, "centre_eV": -6.92, "lower_mark_eV": -7.3, "upper_mark_eV": -5.9}, "Te 5s": {"electrons_per_atom": 1.9, "centre_eV": -11.29, "lower_mark_eV": -11.7, "upper_mark_eV": -6.7}, "Te 5p": {"electrons_per_atom": 4.8, "centre_eV": -2.4, "lower_mark_eV": -6.2, "upper_mark_eV": -0.7}, "Se 4p": {"electrons_per_atom": 4.9, "centre_eV": -2.74, "lower_mark_eV": -6.4, "upper_mark_eV": -1.0}}, "states_at_the_fermi_level_per_eV_per_atom": 0.007, "mean_states_per_eV_per_atom_in_ranges_from_the_fermi_level": {"−1.5 to 0 eV": 0.51, "−0.3 to 0 eV": 0.12, "0 to 0.3 eV": 0.002, "0 to 1.5 eV": 0.078}, "shares_at_the_fermi_level_percent": {"Te 5p": 52, "Se 4p": 35, "Hg 5d": 10, "the rest": 2}, "states_at_the_fermi_level_per_eV_per_atom_of_its_element": {"Hg 5d": 0.001, "Te 5s": 0.0, "Te 5p": 0.015, "Se 4p": 0.01}}, "ground_state": {"method": "r²SCAN+rVV10", "program": "our DFT code", "energy_above_hull_meV_per_atom": 24, "magnetic_order": "none"}, "notes_on_the_results": {"notes": ["Within 1.5 eV of the Fermi level the density of states, per eV and atom and averaged over about 0.1 eV, is highest (0.92) at the lower end of that range. Within 1.5 eV of the Fermi level it is lowest (0.002) at +0.15 eV.", "The remaining notes are on the crystal's structure and ground state.", "Another structure of this formula, one from Alexandria in space group I-42d, lies 7 meV per atom below the crystal.", "The ground state's bands, in r²SCAN+rVV10, touch or overlap only slightly, and that functional can close a real gap."]}, "run_times": {"this_property": ["Our DFT code, r²SCAN+rVV10 single point with density of states (4 atoms, 384 k-points, 2,475-point k-mesh for the density of states): 41 s on 4 vCPUs (AMD EPYC)."]}}